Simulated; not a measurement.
{"title": "A matched pair for the selective deposition of Ru: Ru(chd)(CO)₃, with SiMe₂(NMe₂)₂ as the inhibitor, on Cu(111) and on SiOCH", "precursor": "Ru(chd)(CO)₃ [tricarbonyl(1,3-cyclohexadiene)ruthenium]", "inhibitor": "SiMe₂(NMe₂)₂ [bis(dimethylamino)dimethylsilane]", "co-reactant": "H₂ [hydrogen]", "series": ["Selective deposition: each precursor, after SiMe₂(NMe₂)₂ [bis(dimethylamino)dimethylsilane], on two surfaces. The first is bare Cu(111), and the second is methylated amorphous SiO₂ (a model of SiOCH), with 2.8 Si–CH₃ and 1.4 OH per nm²", "Selective deposition: Ru(chd)(CO)₃ [tricarbonyl(1,3-cyclohexadiene)ruthenium], after each inhibitor, on two surfaces. The first is bare Cu(111), and the second is methylated amorphous SiO₂ (a model of SiOCH), with 2.8 Si–CH₃ and 1.4 OH per nm²"], "method": "Plane-wave PAW DFT, on periodic slabs. Learned potentials quenched any glass and proposed the poses and paths, and r²SCAN+rVV10 refined the lowest, so it gives the structures, bond lengths and charges. The other functionals' energies are single points on those structures, with hybrids only where the slab has a gap. A lower pose or path may exist, and only a few sorts of first reaction were searched. On a layer those were up to three sorts at what is left of the surface, and one attack on the inhibitor.", "known_errors": "Such calculations failed our test of whether they predict a measured selectivity. A kinetic rule, which we fixed beforehand, turned their energies into a call of growth on one surface, on the other, or with no selectivity. It was right for 22 of 50 published cases (44%), where always saying “no selectivity” is right for 25. Of the 25 selective cases it got 6 and had 3 backwards, and it called 9 of the other 25 selective. Where all the functionals agreed it was right for 19 of 38. On 24 further cases it got 11, as does that same guess. This tests the slabs, the energies and that rule together, and says nothing of any one energy's accuracy. The simpler comparisons of rates that are given here weren't tested themselves, and neither they nor the methods' agreement should be read as a forecast of whether or where a film grows. Each surface is one small, ideal patch, which is taken to stay as it is. A rate is that of the most reactive site that was found, however scarce, so a face with few such sites can seem as reactive as one with many. Steps, grain boundaries, dirt, later reactions, the precursor's decomposition in the gas and the growth of nuclei are left out, so a ratio of first steps' rates isn't a film's selectivity. This method's transition states missed our check against measurements: r²SCAN+rVV10 put 18 of 19, mostly of small molecules on silicon and metals, lower against the gas than experiments do, and was off by 0.38 eV on average (76% of their mean size, or 3.7 decades in a rate at 250 °C), and rev-vdW-DF2 by 0.30 eV (59%). A second check judged r²SCAN+rVV10's mean errors by pass marks that we fixed beforehand. Its measurements are mostly of small molecules, and its desorptions mostly of weakly bound ones, near 200 K. The 55 free-energy barriers to desorption from metals were 22% off, mostly too high, which passes, but is no better than guessing one value for all (rev-vdW-DF2 was 30% off, mostly too low, and misses). Without Au and Ag r²SCAN+rVV10's error is 32%, which would miss. The 31 on bare oxides and graphite were 18% off, which passes (rev-vdW-DF2 was 29% off, and misses). The 20 prefactors of desorption were 1.5 decades off, mostly too high, which only just passes, but is no better than guessing one value for all. The 16 free-energy barriers to a first reaction on metals were 26% off, mostly too low, which misses (rev-vdW-DF2 was 26% off, mostly too low, and misses). The 14 free-energy barriers to a layer's decomposition on metals were 51% off, mostly too high, which misses, and is no better than guessing one value for all (rev-vdW-DF2 was 50% off, and misses). The worst was four times too high, in a perfect layer that left its fragments no free site, and 3 more layers gave no value. The 10 chances that a precursor reacts at a collision were 4.2 decades off, too high in 8, which misses, and is no better than guessing one value for all (rev-vdW-DF2 was 4.0 decades off, too high in 8, and misses). About half of those references are our estimates from the dose that saturates a face, whereas the calculation is for its best site. The 12 chances that H₂ or CH₄ reacts at a collision with a metal were 1.6 decades off, too high in 12, which passes (rev-vdW-DF2 was 1.0 decades off, too high in 10, and passes). The 43 full layers' densities were 27% off, which misses. On metals the outcome was right for 42 of 43 molecules that react on heating, and 18 of 27 that leave whole, which misses. Another 5 of its slowest cases hadn't ended. No rate was checked for a precursor of Mo, Ru or Hf, on a native oxide, or for any precursor on a layer. The SiOCH slab may not be in its lowest form. ", "definitions": "Energies are electronic ones, in eV, with no zero-point term. A binding energy, a top and a reaction energy count from the surface and the molecule apart, and are negative where they lie lower. A reaction's top is its highest saddle, or what stands in for one, and its products may lie higher still. Its barrier is that top above the whole molecule's bound state, as it's given. No barrier was searched between that state and the gas or a path's start, so the desorption barrier is taken as the binding's size. A reaction's values are those of the site where its path was followed, and its product may lie lower at another. A table of the fastest reaction's rates takes each method's own fastest at each temperature. But on a layer each reaction's way in from the gas was followed too, and gives the top where it's the harder step. A layer's loss counts from the intact layer, with any co-reactant apart. It's that of one of the better-held molecules, so a weaker one may go sooner, and the last ones later. A method that has no value for it is given r²SCAN+rVV10's in the fates. Those and the uptakes are a freshly dosed layer's, before any co-reactant. A star marks what is bound to the surface, and ·H a molecule or ligand that has taken up a hydrogen.", "rates": {"about": "Rates are by transition-state theory, from each named method's energies on r²SCAN+rVV10's structures, with a value for each temperature. The spread is the range of the methods' logarithms. rev-vdW-DF2 and optB88-vdW are close kin, so their agreement shows little. Gases are ideal, with their translation, rigid rotation, symmetry number and spin. Calculated vibrations are r²SCAN+rVV10's harmonic ones, of the whole molecule and of the surface's light atoms that it engages. A small imaginary one counts as real, and any under 50 cm⁻¹ is raised to that. Estimated vibrations come from a rule of ours, which turns a gas's rigid motions into soft vibrations and is fitted to calculated ones, so their prefactors are only typical ones. On 919 calculated states, most of them outside that fit, it misses the free energy's thermal part by 12% on average (about 13-fold in a rate at 280 °C), and by far more with bulky ligands, so it's shifted to match a like calculated state where there is one. For a bulky precursor that is bonded or reacting on an insulator's layer, that shift instead comes from fits of ours to how tightly its structure is held, made on about 4,000 calculated states. With each face left out in turn, they miss those states' thermal part by 5% on average (about threefold in a rate at 250 °C). They're less sure in the most crowded states, and at a top that is no saddle. Every site is taken to cover 0.2 nm², to match the calculated one, to ignore its neighbours and to trap each molecule that strikes it while it's empty. Desorption follows from that by detailed balance. “At once” marks a constant over kT/h, about 10¹³ s⁻¹, where this theory fails and no spread is given. A reaction's rate is how fast an unreacted site is converted for good, if that were its only reaction. A product can fall back until its by-product leaves, or until a further step uses it up, which is assumed to take a second. Only the time that a site spends unreacted is counted, so a rate can exceed that step's. A layer's group that leaves as a molecule counts as lost only once it's in the gas. An H atom that splits off an arriving molecule on a metal is assumed not to return. The rate includes the wait for a molecule, so it can't exceed the collisions, and methods that all reach that limit may still differ on the barrier. Tunnelling, other conformers and a weakly bound molecule's free gliding are left out, so the spread isn't the whole error. These are single steps on an ideal face, and not rates of growth.", "celsius": [150, 250, 350], "pressures_Pa": {"precursor": 10, "inhibitor": 100, "co-reactant": 100}}, "surfaces": {"Cu(111)": {"is": "bare Cu(111)", "work_function_eV": {"r²SCAN+rVV10": 4.93}}, "SiOCH": {"is": "methylated amorphous SiO₂ (a model of SiOCH), with 2.8 Si–CH₃ and 1.4 OH per nm²", "note": "This is one patch of 1.5 nm² of one glass, whose sites differ from each other and from other patches'. It has strained small rings, and hollows about 5 Å deep. Its methyls are all on top, where a real low-k film also has them inside, and often pores.", "slab's_band_edges_from_the_vacuum_eV": {"r²SCAN+rVV10": {"highest_filled": -7.73, "lowest_empty": -1.43}, "HSE06-D3(BJ)": {"highest_filled": -8.57, "lowest_empty": -1.24}}}}, "precursor_on_the_clean_surfaces": {"Cu(111)": {"cell": "0.88 nm², 64 atoms before the gas, 4×4 k-points and 540 eV", "doubts": ["Some of these results are doubtful; see the notes after them."], "whole_molecule": {"held_by": "2 bonds between its C and the face's Cu and 2 bonds between its Ru and the face's Cu", "shortest_distances_Å": {"its C to the face's Cu": 1.94, "its Ru to the face's Cu": 2.71}, "its_most_stretched_bond": "Ru–C, by 13%", "bader_charge_of_the_bound_molecule_e": -0.35, "binding_energy_eV": {"r²SCAN+rVV10": -1.17, "rev-vdW-DF2": -0.6, "optB88-vdW": -0.68, "spread": "0.57 eV (49%)"}, "vibrations": "calculated", "desorption": {"log10_prefactor_per_second_at_250_C": 18.4, "log10_rate_constant_per_second": {"r²SCAN+rVV10": [5.2, 7.7, 9.4], "rev-vdW-DF2": [11.9, "at once", "at once"], "optB88-vdW": [11.1, 12.5, "at once"], "spread": [6.7, null, null]}}}, "fastest_reaction_by_r²SCAN+rVV10_at_250_C": {"equation": "Ru(chd)(CO)₃ → Ru(CO)₃* + chd*", "doubts": ["Some of these results are doubtful; see the notes after them."], "sort": "scission of its Ru–chd bond", "lengths_at_its_top_Å": {"Ru–C, parting": 4.68}, "bader_charge_of_the_gas's_atoms_at_its_end_e": -0.45, "barrier_eV": {"r²SCAN+rVV10": 0.09, "rev-vdW-DF2": 0.09, "optB88-vdW": 0.05, "spread": "0.04 eV"}, "reaction_energy_eV": {"r²SCAN+rVV10": -1.77, "rev-vdW-DF2": -1.11, "optB88-vdW": -1.24, "spread": "0.66 eV (37%)"}, "vibrations": "calculated", "notes_on_the_results": {"doubts": ["Another proposed path, which might be lower, came to nothing in DFT.", "On its path the molecule comes near its periodic image, so the values include that contact.", "Its reaction energy is that of a lower form of the product, to which no way was calculated."]}}, "log10_rate_of_the_fastest_reaction_per_site_per_second": {"r²SCAN+rVV10": [4.2, 3.9, 1.6], "rev-vdW-DF2": [-3.8], "optB88-vdW": [2.0, -0.8, -2.7]}, "other_reactions": [{"equation": "Ru(chd)(CO)₃ → Ru(chd)(CO)₂* + CO*", "r²SCAN+rVV10": {"reaction_energy_eV": -1.77}, "notes_on_the_results": {"doubts": ["At 250 °C its product mostly falls back."]}}, {"equation": "Ru(chd)(CO)₃ → RuC₈H₇O₂* + H* + CO*, in which further bonds part too", "r²SCAN+rVV10": {"reaction_energy_eV": -1.48}, "notes_on_the_results": {"doubts": ["Bonds other than its own changed too, and the energies include that."]}}], "notes_on_the_results": {"doubts": ["The lowest pose, at -1.45 eV in r²SCAN+rVV10, has one of the molecule's own bonds open. It isn't taken as the bound molecule, as a reaction's path opens such a bond on its way. That can be easy, and a molecule that settles in that pose is held more firmly, and may face higher barriers, than is given."]}}, "SiOCH": {"cell": "1.45 nm², 109 atoms before the gas, 1×1 k-points and 540 eV", "whole_molecule": {"held_by": "1 hydrogen bond between its O and the face's H", "shortest_distances_Å": {"its O to the face's H": 2.04}, "bader_charge_of_the_bound_molecule_e": 0.01, "binding_energy_eV": {"r²SCAN+rVV10": -0.68, "rev-vdW-DF2": -0.6, "optB88-vdW": -0.85, "HSE06-D3(BJ)": -0.74, "ωB97M-V": -0.7, "spread": "0.25 eV (37%)"}, "vibrations": "calculated", "desorption": {"log10_prefactor_per_second_at_250_C": 18.3, "log10_rate_constant_per_second": {"r²SCAN+rVV10": [11.5, 12.8, "at once"], "rev-vdW-DF2": [12.5, "at once", "at once"], "optB88-vdW": [9.5, 11.2, 12.3], "HSE06-D3(BJ)": [10.8, 12.2, "at once"], "ωB97M-V": [11.3, 12.7, "at once"], "spread": [3.0, null, null]}}}, "fastest_reaction_by_r²SCAN+rVV10_at_250_C": {"equation": "Ru(chd)(CO)₃ → Ru(chd)(CO)₂* + CO", "sort": "loss of its CO to the gas", "lengths_at_its_top_Å": {"Ru–C, parting": 2.53, "Ru–O, forming": 2.67}, "barrier_eV": {"r²SCAN+rVV10": 1.61, "rev-vdW-DF2": 1.54, "optB88-vdW": 1.51, "HSE06-D3(BJ)": 1.67, "ωB97M-V": 1.59, "spread": "0.16 eV (10%)"}, "reaction_energy_with_the_by_product_in_the_gas_eV": {"r²SCAN+rVV10": 1.0, "rev-vdW-DF2": 1.07, "optB88-vdW": 0.81, "HSE06-D3(BJ)": 0.91, "ωB97M-V": 0.68, "spread": "0.39 eV (39%)"}, "desorption_barrier_of_the_by_product_eV": {"r²SCAN+rVV10": 0.33, "rev-vdW-DF2": 0.33, "optB88-vdW": 0.4, "HSE06-D3(BJ)": 0.37, "ωB97M-V": 0.32, "spread": "0.08 eV (24%)"}, "vibrations": "calculated and estimated", "log10_prefactor_per_second_at_250_C": 12.9}, "log10_rate_of_the_fastest_reaction_per_site_per_second": {"r²SCAN+rVV10": [-11.4, -10.9, -9.4], "rev-vdW-DF2": [-13.4, -11.2, -9.6], "optB88-vdW": [-9.1, -8.5, -7.3], "HSE06-D3(BJ)": [-12.3, -10.9, -9.4], "ωB97M-V": [-11.3, -10.6, -9.1], "spread": [4.3, 2.7, 2.3]}, "other_reactions": [{"equation": "O–H* + Ru(chd)(CO)₃ → O–Ru(CO)₃(chd·H)*", "r²SCAN+rVV10": {"reaction_energy_eV": -0.48}, "notes_on_the_results": {"doubts": ["At 250 °C its product mostly falls back."]}}]}}, "inhibitor_on_the_clean_surfaces": {"Cu(111)": {"cell": "0.88 nm², 64 atoms before the gas, 4×4 k-points and 510 eV", "whole_molecule": {"held_by": "no bond or hydrogen bond, going by distances", "shortest_distances_Å": {"its N to the face's Cu": 2.35}, "its_most_stretched_bond": "Si–N, by 3%", "bader_charge_of_the_bound_molecule_e": 0.01, "binding_energy_eV": {"r²SCAN+rVV10": -1.16, "rev-vdW-DF2": -0.77, "optB88-vdW": -0.94, "spread": "0.39 eV (34%)"}, "vibrations": "calculated", "desorption": {"log10_prefactor_per_second_at_250_C": 19.7, "log10_rate_constant_per_second": {"r²SCAN+rVV10": [6.9, 9.4, 11.0], "rev-vdW-DF2": [11.5, "at once", "at once"], "optB88-vdW": [9.5, 11.5, 12.8], "spread": [4.6, null, null]}}}, "fastest_reaction_by_r²SCAN+rVV10_at_250_C": {"equation": "SiMe₂(NMe₂)₂ → C₆H₁₇N₂Si* + H*, by C–H scission", "doubts": ["Some of these results are doubtful; see the notes after them."], "sort": "scission of one of its C–H bonds", "lengths_at_its_top_Å": {"C–H, parting": 1.96}, "bader_charge_of_the_gas's_atoms_at_its_end_e": -0.38, "barrier_eV": {"r²SCAN+rVV10": 1.09, "rev-vdW-DF2": 0.92, "optB88-vdW": 0.98, "spread": "0.17 eV (16%)"}, "top_eV": {"r²SCAN+rVV10": -0.06, "rev-vdW-DF2": 0.15, "optB88-vdW": 0.04, "spread": "0.21 eV"}, "reaction_energy_eV": {"r²SCAN+rVV10": -0.47, "rev-vdW-DF2": -0.07, "optB88-vdW": -0.18, "spread": "0.40 eV (85%)"}, "vibrations": "calculated", "log10_prefactor_per_second_at_250_C": 14.9, "notes_on_the_results": {"doubts": ["By r²SCAN+rVV10 at 250 °C its H could return within a second, so its rate holds only if that H is carried off.", "Its reaction energy is that of a lower form of the product, to which no way was calculated."]}}, "log10_rate_of_the_fastest_reaction_per_site_per_second": {"r²SCAN+rVV10": [1.8, 1.5, 1.3], "rev-vdW-DF2": [-0.7, -0.6, -0.5], "optB88-vdW": [0.6, 0.5, 0.4], "spread": [2.5, 2.1, 1.8]}, "other_reactions": [{"equation": "SiMe₂(NMe₂)₂ → SiMe₂(NMe₂)* + NMe₂*", "doubts": ["Some of these results are doubtful; see the notes after them."], "r²SCAN+rVV10": {"reaction_energy_eV": -0.65}, "notes_on_the_results": {"doubts": ["At 250 °C its product mostly falls back.", "Another proposed path, which might be lower, came to nothing in DFT.", "On its path the molecule comes near its periodic image, so the values include that contact.", "Its reaction energy is that of a lower form of the product, to which no way was calculated."]}}]}, "SiOCH": {"cell": "1.45 nm², 109 atoms before the gas, 1×1 k-points and 540 eV", "whole_molecule": {"held_by": "1 hydrogen bond between its N and the face's H", "shortest_distances_Å": {"its N to the face's H": 1.6}, "bader_charge_of_the_bound_molecule_e": 0.1, "binding_energy_eV": {"r²SCAN+rVV10": -0.92, "rev-vdW-DF2": -0.86, "optB88-vdW": -1.1, "HSE06-D3(BJ)": -0.95, "ωB97M-V": -0.9, "spread": "0.24 eV (26%)"}, "vibrations": "calculated", "desorption": {"log10_prefactor_per_second_at_250_C": 18.3, "log10_rate_constant_per_second": {"r²SCAN+rVV10": [8.5, 10.4, 11.6], "rev-vdW-DF2": [9.1, 10.8, 12.0], "optB88-vdW": [6.3, 8.6, 10.1], "HSE06-D3(BJ)": [8.0, 10.0, 11.3], "ωB97M-V": [8.6, 10.5, 11.7], "spread": [2.8, 2.2, 1.9]}}}, "fastest_reaction_by_r²SCAN+rVV10_at_250_C": {"equation": "O–H* + SiMe₂(NMe₂)₂ → O–SiMe₂(NMe₂)* + HNMe₂", "sort": "exchange of its NMe₂ with the face's O–H", "lengths_at_its_top_Å": {"O–H, parting": 1.72, "H–N, forming": 1.04, "Si–O, forming": 2.26}, "barrier_eV": {"r²SCAN+rVV10": 0.56, "rev-vdW-DF2": 0.56, "optB88-vdW": 0.52, "HSE06-D3(BJ)": 0.6, "ωB97M-V": 0.48, "spread": "0.12 eV (21%)"}, "top_eV": {"r²SCAN+rVV10": -0.36, "rev-vdW-DF2": -0.31, "optB88-vdW": -0.58, "HSE06-D3(BJ)": -0.35, "ωB97M-V": -0.42, "spread": "0.27 eV (75%)"}, "reaction_energy_with_the_by_product_in_the_gas_eV": {"r²SCAN+rVV10": -1.1, "rev-vdW-DF2": -1.01, "optB88-vdW": -1.2, "HSE06-D3(BJ)": -1.18, "ωB97M-V": -1.14, "spread": "0.19 eV (17%)"}, "desorption_barrier_of_the_by_product_eV": {"r²SCAN+rVV10": 0.42, "rev-vdW-DF2": 0.39, "optB88-vdW": 0.57, "HSE06-D3(BJ)": 0.47, "ωB97M-V": 0.46, "spread": "0.18 eV (43%)"}, "vibrations": "calculated", "log10_prefactor_per_second_at_250_C": 11.1}, "log10_rate_of_the_fastest_reaction_per_site_per_second": {"r²SCAN+rVV10": [0.3, -0.2, -0.5], "rev-vdW-DF2": [-0.3, -0.6, -0.9], "optB88-vdW": [2.9, 2.0, 1.3], "HSE06-D3(BJ)": [0.3, -0.2, -0.5], "ωB97M-V": [1.1, 0.5, 0.1], "spread": [3.2, 2.6, 2.2]}}}, "inhibitor_layers": {"Cu(111)": {"form": "a layer of SiC₆H₁₇N₂ from SiMe₂(NMe₂)₂, held by C–Cu bonds (SiMe₂(NMe₂)₂ → SiC₆H₁₇N₂* + ½ H₂)", "molecules_in_the_cell": 3, "molecules_per_nm2": 2.0, "height_Å": 6.1, "bonds_to_the_face": {"C–Cu": {"for_each_molecule": 1.7, "mean_Å": 2.16}, "N–Cu": {"for_each_molecule": 0.7, "mean_Å": 2.19}}, "share_of_the_face_hidden_from_above": 0.95, "widest_opening_from_above_Å": 1.1, "widest_opening_with_one_missing_Å": 5.5, "energy_of_adding_the_first_eV": {"r²SCAN+rVV10": -0.42, "rev-vdW-DF2": 0.03, "optB88-vdW": -0.05, "spread": "0.45 eV (107%)"}, "notes_on_the_results": {"doubts": ["By r²SCAN+rVV10 this form wouldn't be taken up in 100 s at 100 Pa and then stay for a second, between 100 and 300 °C, so the layer may not form.", "At 200 °C, with the inhibitor at 100 Pa and what it gives off at 0.1 Pa, this layer's free energy is about 1.4 eV a cell above that of the clean face, by r²SCAN+rVV10 and a lone molecule's thermal terms. So it would fill only with more of the inhibitor, or less of that gas."]}}, "SiOCH": {"form": "a layer of SiC₄H₁₂N from SiMe₂(NMe₂)₂, held by Si–O bonds, in place of some of the face's H (SiMe₂(NMe₂)₂ + H* → SiC₄H₁₂N* + C₂H₇N)", "doubts": ["Some of these results are doubtful; see the notes after them."], "molecules_in_the_cell": 1, "molecules_per_nm2": 0.7, "height_Å": 3.2, "bonds_to_the_face": {"Si–O": {"for_each_molecule": 1.0, "mean_Å": 1.64}}, "share_of_the_face_hidden_from_above": 0.26, "widest_opening_from_above_Å": 9.1, "face's_protons_left_in_the_cell": {"O–H": 1}, "energy_of_adding_the_first_eV": {"r²SCAN+rVV10": -1.12, "rev-vdW-DF2": -1.04, "optB88-vdW": -1.25, "HSE06-D3(BJ)": -1.21, "ωB97M-V": -1.17, "spread": "0.21 eV (19%)"}, "loss_by_H₂": {"equation": "C₄H₁₂NSi* + H₂ → C₄H₁₃NSi + H*", "top_eV": {"r²SCAN+rVV10": 2.5, "rev-vdW-DF2": 2.39, "optB88-vdW": 2.48, "HSE06-D3(BJ)": 2.52, "ωB97M-V": 2.64, "spread": "0.25 eV (10%)"}, "reaction_energy_with_the_by_product_in_the_gas_eV": {"r²SCAN+rVV10": 1.63, "rev-vdW-DF2": 1.53, "optB88-vdW": 1.8, "HSE06-D3(BJ)": 1.63, "ωB97M-V": 1.66, "spread": "0.27 eV (17%)"}, "vibrations": "calculated", "log10_rate_per_molecule_per_second": {"r²SCAN+rVV10": [-27.3, -21.5, -17.5], "rev-vdW-DF2": [-25.9, -20.4, -16.6], "optB88-vdW": [-27.0, -21.2, -17.3], "HSE06-D3(BJ)": [-27.5, -21.6, -17.6], "ωB97M-V": [-28.9, -22.8, -18.6], "spread": [3.0, 2.4, 2.0]}}, "notes_on_the_results": {"doubts": ["The layer that we call full hides 26% of the face, not counting the face's own groups, and has an opening 9.1 Å wide. One more molecule can be added, and only our criterion on its energy stops the layer there."]}}}, "precursor_on_a_full_layer": {"Cu(111)": "It wasn't calculated, since this layer isn't shown to stay at any of these temperatures, by any of the methods.", "SiOCH": {"cell": "1.45 nm², with 126 atoms in the slab and its layer, 1×1 k-points and a cutoff of 540 eV", "doubts": ["Some of these results are doubtful; see the notes after them."], "whole_molecule": {"held_by": "no bond or hydrogen bond, going by distances", "shortest_distances_Å": {"its H to an inhibitor's H": 2.33}, "height_of_its_Ru_above_the_undisturbed_layer's_highest_heavy_atom_Å": 0.3, "bader_charge_of_the_bound_molecule_e": 0.0, "binding_energy_eV": {"r²SCAN+rVV10": -0.63, "rev-vdW-DF2": -0.55, "optB88-vdW": -0.83, "HSE06-D3(BJ)": -0.7, "ωB97M-V": -0.7, "spread": "0.28 eV (44%)"}, "vibrations": "estimated", "desorption": {"log10_rate_constant_per_second": {"r²SCAN+rVV10": [11.9, "at once", "at once"], "rev-vdW-DF2": [12.8, "at once", "at once"], "optB88-vdW": [9.5, 11.1, 12.2], "HSE06-D3(BJ)": [11.1, 12.4, "at once"], "ωB97M-V": [11.1, 12.4, "at once"], "spread": [3.3, null, null]}}}, "fastest_reaction_by_r²SCAN+rVV10_at_250_C": {"equation": "[C₄H₁₂NSi]* + Ru(chd)(CO)₃ → [C₄H₁₂NSi]Ru(chd)(CO)₂* + CO, where the inhibitor's group is in square brackets", "doubts": ["Some of these results are doubtful; see the notes after them."], "sort": "an attack at a lone pair of the inhibitor's N", "lengths_at_its_top_Å": {"Ru–C, parting": 2.88, "Ru–N, forming": 3.11}, "barrier_eV": {"r²SCAN+rVV10": 1.91, "rev-vdW-DF2": 1.87, "optB88-vdW": 1.88, "HSE06-D3(BJ)": 1.97, "ωB97M-V": 1.81, "spread": "0.16 eV (8%)"}, "top_eV": {"r²SCAN+rVV10": 1.28, "rev-vdW-DF2": 1.31, "optB88-vdW": 1.04, "HSE06-D3(BJ)": 1.27, "ωB97M-V": 1.11, "spread": "0.27 eV (21%)"}, "reaction_energy_with_the_by_product_in_the_gas_eV": {"r²SCAN+rVV10": 0.78, "rev-vdW-DF2": 0.82, "optB88-vdW": 0.64, "HSE06-D3(BJ)": 0.75, "ωB97M-V": 0.45, "spread": "0.37 eV (47%)"}, "desorption_barrier_of_the_by_product_eV": {"r²SCAN+rVV10": 0.15, "rev-vdW-DF2": 0.11, "optB88-vdW": 0.18, "HSE06-D3(BJ)": 0.14, "ωB97M-V": 0.15, "spread": "0.07 eV (47%)"}, "vibrations": "estimated", "log10_prefactor_per_second_at_250_C": 13.0, "notes_on_the_results": {"doubts": ["Its saddle wasn't followed down to the reactants and the products."]}}, "log10_rate_of_the_fastest_reaction_per_site_per_second": {"r²SCAN+rVV10": [-17.3, -14.2, -12.1], "rev-vdW-DF2": [-17.6, -14.5, -12.4], "optB88-vdW": [-14.4, -11.9, -10.2], "HSE06-D3(BJ)": [-17.1, -14.1, -12.0], "ωB97M-V": [-15.2, -12.6, -10.7], "spread": [3.2, 2.6, 2.2]}, "notes_on_the_results": {"doubts": ["D3's coefficients for Ru switch near these structures, by a step of about 0.12 eV for each such atom, so HSE06-D3(BJ)'s values are less sure."]}}}, "precursor_on_a_layer_with_one_molecule_missing": {"Cu(111)": "It wasn't calculated, since this layer isn't shown to stay at any of these temperatures, by any of the methods.", "SiOCH": "The cell holds one molecule, so this is the clean surface."}, "comparison": {"about": "These are calculated steps on ideal slabs, and no forecast of whether or where a film grows, even where the methods agree. A rule that we built on such steps called 22 of 50 published cases of selective deposition rightly (44%), where always saying “no selectivity” gets 25. What follows comes from the same states as the rates above. The precursor's uptake is how often an empty site gains it for at least a second. Where the bound molecule stays that long, every collision is assumed to count, less any that a calculated saddle before that state turns back. Otherwise it's the collisions times the chance of its likeliest reaction that leaves its central atom there. It has a range where a product can fall back or carry that atom off, or where the whole molecule, if it ignored its neighbours, would fill most sites but leaves within a second, as the further step that uses that state up takes a second or no time. Where r²SCAN+rVV10 has a by-product leave within that second, its calculated exit is the further step, and gives no range. By our own criterion the inhibitor stays where a lone molecule takes the layer's form within 100 s at 100 Pa, and then can't return to the gas within a second. A form that loses an H to a metal, or an acidic one to a bare metallic nitride's N or a metal's adsorbed O (whose hop to the metal is assumed), stays instead unless it's over 0.2 eV uphill in free energy, with that H adsorbed or gone as H₂ at 0.1 Pa, and always where we lack the H's energy. The layer is then taken to be complete, unless heat removes one of its molecules, or takes one over the top of a scission on a metal (other than a β hydrogen's), within a second, which may only thin it, and the precursor then has no rate. Nor has it where a form that wouldn't last crosses such a top, or loses one of two fragments other than H, sooner than it returns to the gas. Otherwise, where no form stays the surface is taken to be clean, though a few molecules may still break there, and where only another form does, whose layer wasn't calculated, the precursor has no rate. A layer is full by our own cut-off on what a further molecule gains, and a missing molecule's site is as it was before the inhibitor came. Further bonds, cross-links and reactions of a molecule's leftover ligands are left out, and only a few sorts of loss were searched. A form that has given off a by-product is assumed not to return, though on a hydroxylated oxide it might, by taking a neighbouring OH's proton.", "the_inhibitor's_fate": {"Cu(111)": {"r²SCAN+rVV10": ["has no known fate (its layer's energies and a lone molecule's disagree)", "doesn't stay", "doesn't stay"], "rev-vdW-DF2": ["doesn't stay", "doesn't stay", "doesn't stay"], "optB88-vdW": ["doesn't stay", "doesn't stay", "doesn't stay"]}, "SiOCH": {"note": "These leave out its decomposition, which has no calculated rate.", "r²SCAN+rVV10": ["stays", "stays", "stays"], "rev-vdW-DF2": ["stays", "stays", "stays"], "optB88-vdW": ["stays", "stays", "stays"], "HSE06-D3(BJ)": ["stays", "stays", "stays"], "ωB97M-V": ["stays", "stays", "stays"]}}, "log10_of_the_precursor's_uptake_on_Cu(111)_over_that_on_SiOCH": {"without the inhibitor": {"r²SCAN+rVV10": ["14.6 to 15.6", "12.8 to 14.8", "9.5 to 13.5"], "rev-vdW-DF2": ["11.4 to 17.6", "7.3 to 15.2", "4.5 to 13.3"], "optB88-vdW": ["9.5 to 13.3", "5.8 to 12.6", "3.2 to 11.4"], "spread": [5.1, 7.0, 6.3]}}, "at_250_C": {"the inhibitor": "By r²SCAN+rVV10, on Cu(111) the inhibitor doesn't stay, and on SiOCH it stays. On SiOCH one more molecule would still lower the free energy, by about 0.5 eV, so a real layer may be denser, and may block better. On SiOCH the layer that we call full hides only 26% of the face, not counting any groups of the face's own. On SiOCH each of its molecules keeps a reactive group on its Si, whose further reactions are left out. On SiOCH no rate is given for the layer's loss by heat.", "without the inhibitor": "By r²SCAN+rVV10, on Cu(111) the precursor is taken up by reacting (Ru(chd)(CO)₃ → Ru(CO)₃* + chd*), at about 10^4 s⁻¹. On SiOCH the precursor is taken up by reacting (Ru(chd)(CO)₃ → Ru(chd)(CO)₂* + CO), at under 10^-10 s⁻¹, or at about 10^-9 s⁻¹ if the product of another path (O–H* + Ru(chd)(CO)₃ → O–Ru(CO)₃(chd·H)*), which can fall back, is used up at once. Its calculated uptake is at least tenfold faster on Cu(111) by all 3 methods."}}}